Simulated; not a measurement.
{"formula": "K4SrPu3O12", "space_group": "R-3", "property": "magnetic ground state among collinear orders", "method": {"name": "r²SCAN+U (U = 1 eV on Pu)", "program": "dft", "known_error": "Our tests don't give its error for the magnetic order of a compound of Np or Pu, and it can choose the wrong order, or give one to a crystal that really has none."}, "notes": ["The moments are spins alone, and a site's is that within a sphere whose radius is about 0.4 of its atom's shortest bond.", "A label such as O1 counts that element's sites, in the structure's order.", "The values with spin–orbit coupling rest on a further run, with no atom moved and the spins started along c. All the others leave it out. A small change in an actinide's spin doesn't show that the coupling matters little.", "The moments on plutonium are the spins alone, without the orbital moment, which opposes the spin and is usually as large or larger. The real moments on plutonium, and their order, may be quite different, or they may vanish."], "caution": "Some of these results are doubtful; see the notes after them.", "structure": {"cell": {"a": 12.185, "c": 7.444}, "sites": [["K", "3a", 0, 0, 0], ["K", "9e", 0.5, 0, 0], ["Sr", "3b", 0, 0, 0.5], ["Pu", "9d", 0.5, 0, 0.5], ["O", "18f", 0.0137, 0.2567, 0.0161], ["O", "18f", 0.0783, 0.186, 0.6893]], "relaxed_in": "r²SCAN+U (U = 1 eV on Pu)", "starting_structure": "a calculated one from the Alexandria database"}, "values": {"magnetic_order": "ferromagnetic", "kind_of_order_is_decided_in_this_method": true, "net_moment_μB_per_formula_unit": 6.0, "magnetisation_T": 0.22, "site_moments_μB": {"Pu": 1.93, "O1": -0.09, "O2": -0.12}, "with_spin_orbit": {"sizes_of_spin_moments_μB": {"Pu": 1.75}, "net_spin_moment_μB_per_formula_unit": 5.62}, "without_it_on_the_same_k_points": {"sizes_of_spin_moments_μB": {"Pu": 1.93}, "net_spin_moment_μB_per_formula_unit": 6.0}, "list_of_orders": [{"order": "parallel spins", "energy_meV_per_magnetic_atom": 0}, {"order": "spins opposed in 1/3 of the Pu–Pu pairs at 4.30 Å, half at 6.09 Å and all at 7.44 Å", "energy_meV_per_magnetic_atom": 4.9}, {"order": "spins opposed in 1/3 of the Pu–Pu pairs at 4.30 Å, half at 6.09 Å and none at 7.44 Å", "energy_meV_per_magnetic_atom": 5.0}, {"order": "spins opposed in 1/3 of the Pu–Pu pairs at 4.30 Å, 2/3 at 6.09 Å and all at 7.44 Å", "energy_meV_per_magnetic_atom": 5.4}, {"order": "spins opposed in all of the Pu–Pu pairs at 4.30 Å, none at 6.09 Å and all at 7.44 Å", "energy_meV_per_magnetic_atom": 14.5}]}, "ground_state": {"method": "r²SCAN+U", "program": "dft", "energy_above_hull_meV_per_atom": 3}, "notes_on_the_results": {"notes": ["By their coarse meshes of k-points, the list's energies can be several meV off.", "The crystal's relaxation began in space group Im-3m with 20 atoms in the primitive cell, and didn't keep that symmetry.", "The pairs that O bridges at over 140° are Pu–O–Pu at 4.30 Å (170°).", "This is the lowest state found from eight collinear starts. The list's distances and energies, per Pu, are from rougher runs with fewer k-points, on the structure relaxed from parallel spins. With the two compared states relaxed and with the full k-points, the best other state lies 4.7 meV per Pu higher. The list leaves out further states, from +7.1 up.", "The electrons with a U may settle in several states, and this is the lowest that a search found in this cell. The orbitals with a U have less symmetry than the starting structure, and the atoms were free to follow. An order of f orbitals can distort a crystal far more here than it really does."]}}